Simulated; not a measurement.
{"formula": "Zr2GaAl3", "space_group": "R-3m", "property": "plasma frequency and Fermi velocity", "method": {"name": "r²SCAN", "program": "The DFT code and BoltzTraP2 26.3.1", "known_error": "In our tests on 28 metals, its plasma frequencies missed the measured ones by 13% in the median and were mostly too high, most of all in the magnets Fe and FeSn, at 1.7 and 2.6 times the measured."}, "notes": ["BoltzTraP2 interpolated the bands from 11726 irreducible k-points. The sums over the Fermi surface are at 300 K, without spin–orbit coupling. The plasma frequency is Drude's, unscreened. All electrons are taken to have one mean free path λ, which isn't calculated. Correlations that make electrons heavier are left out."], "values": {"plasma_frequency_eV": 1.83, "rms_fermi_velocity_1e5_m_per_s": 3.5, "resistivity_times_mean_free_path_1e-16_ohm_m2": 56.7}, "structure": {"cell": {"a": 5.292, "c": 12.879}, "sites": [["Zr", "6c", 0, 0, 0.3761], ["Ga", "3a", 0, 0, 0], ["Al", "9d", 0.5, 0, 0.5]], "relaxed_in": "r²SCAN", "starting_structure": "a calculated one from the Alexandria database"}, "ground_state": {"method": "r²SCAN", "program": "dft", "energy_above_hull_meV_per_atom": 12, "magnetic_order": "none"}, "notes_on_the_results": {"notes": ["On their own k-mesh, these sums have 0.18 states per eV and atom at the Fermi level.", "The resistivity times λ is 56.6 × 10⁻¹⁶ Ω m² in the ab plane and 57.0 along c, with a harmonic mean of 56.7."]}, "run_times": {"this_property": ["r²SCAN single point with band energies, 7 runs (6 atoms, 432 k-points): from 5 s (bands at 85 k-points) to 30 s (bands at 320 k-points) on 4 vCPUs (AMD EPYC), summing to 2.0 min.", "r²SCAN single point with band energies, 8 runs (6 atoms, 432 k-points): from 6 s (bands at 515 k-points) to 22 s (bands at 2,932 k-points) on 16 vCPUs (AMD EPYC), summing to 2.2 min.", "BoltzTraP2, band interpolation and Boltzmann transport, 4 runs (6 atoms, 5 bands): from 4 s (85 irreducible k-points) to 12 s (1,469 irreducible k-points) on 4 vCPUs (AMD EPYC), summing to 27 s.", "BoltzTraP2, band interpolation and Boltzmann transport, 2 runs (6 atoms, 5 bands): 71 s (4,237 irreducible k-points) and 9.6 min (11,726 irreducible k-points) on 32 vCPUs (AMD EPYC).", "Together these used 6.5 vCPU-hours."]}}